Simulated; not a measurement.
{"formula": "Pd5Pt", "space_group": "Cmmm", "property": "relaxed structure and formation energy", "method": {"name": "r²SCAN", "program": "dft", "known_error": "On alloys and other crystals with few anions or none in our tests, it missed measured formation enthalpies by 0.05 eV per atom and volumes by 1.5% on average. Its competing phases and elements may have used any of our builds. Put on one zero, their energies agreed within 0.13 meV per atom in nine of ten, but about one magnetic run in fifty ended in another state."}, "notes": ["A learned potential took the relaxation's first steps, and DFT finished it. No distortion of lower symmetry was looked for, except any that an order of spins or orbitals brings, so the crystal may be unstable against one.", "The values with spin–orbit coupling rest on a further run, with no atom moved and the spins started along c. All the others leave it out.", "The hull is built from a list of measured and predicted phases of these elements, in the same method. Most of those were relaxed by a learned potential and then loosely by DFT, which in a few left the potential's cell as it was.", "In our tests the cohesive energies of 22 transition metals missed by 0.4 eV per atom on average, and a compound carries its elements' errors in proportion.", "The states at the Fermi level are averaged over about 0.1 eV.", "A label such as Pd1 counts that element's sites, in the structure's order.", "The formation energy is relative to fcc Pd (ferromagnetic in r²SCAN, unlike the real metal; the moments lower that metal by about 10 meV per Pd atom) and fcc Pt.", "The magnetic orders were compared without spin–orbit coupling, which is strong on Pt, and can change which is lowest."], "caution": "Some of these results are doubtful; see the notes after them.", "structure": {"cell": {"a": 3.908, "b": 11.779, "c": 3.912}, "sites": [["Pd", "2a", 0, 0, 0], ["Pd", "4i", 0, 0.3339, 0], ["Pd", "4j", 0, 0.1669, 0.5], ["Pt", "2c", 0.5, 0, 0.5]], "relaxed_in": "r²SCAN", "before_relaxation": {"source": "a calculated one from the Alexandria database", "space_group": "Cmmm", "cell": {"a": 3.938, "b": 11.901, "c": 3.948}, "sites": [["Pd", "2a", 0, 0, 0], ["Pd", "4i", 0, 0.3341, 0], ["Pd", "4j", 0, 0.167, 0.5], ["Pt", "2c", 0.5, 0, 0.5]]}}, "values": {"formation_energy_eV_per_atom": -0.014, "energy_above_hull_meV_per_atom": 4, "cohesive_energy_eV_per_atom": 4.38, "band_gap_eV": 0.0, "states_at_fermi_level_per_eV_per_atom": 1.44, "unenhanced_sommerfeld_coefficient_mJ_per_K2_per_mol_of_atoms": 3.39, "density_g_per_cm3": 13.41, "volume_Å3_per_atom": 15.01, "magnetic_order": "ferromagnetic", "kind_of_order_is_decided_in_this_method": true, "net_moment_μB_per_formula_unit": 2.17, "formation_energy_with_spin_orbit_eV_per_atom": -0.017, "band_gap_with_spin_orbit_eV": 0.0, "states_at_fermi_level_with_spin_orbit_per_eV_per_atom": 1.63, "dimensions_of_bonding": 3, "is_polar": false, "nearest_neighbours_Å": {"Pd–Pd": 2.76, "Pd–Pt": 2.76}, "neighbours": {"Pd1": "4 Pt at 2.76 Å and 8 Pd at 2.77 Å [cuboctahedron]", "Pd2": "10 Pd (4 at 2.76, 4 at 2.77 and 2 at 2.78 Å) and 2 Pt at 2.77 Å [cuboctahedron]", "Pd3": "10 Pd (4 at 2.76 and 6 at 2.77 Å) and 2 Pt at 2.77 Å [cuboctahedron]", "Pt": "12 Pd (4 at 2.76 and 8 at 2.77 Å) [cuboctahedron]"}, "shortest_distances_of_other_pairs_Å": {"Pt–Pt": 3.91}, "lowest_mixture_of_other_formulas": [{"formula": "Pd7Pt", "space_group": "Fm-3m", "share_of_atoms": 0.667, "formation_energy_eV_per_atom": -0.015, "structure_is_from": "Alexandria"}, {"formula": "Pd3Pt", "space_group": "Cmmm", "share_of_atoms": 0.333, "formation_energy_eV_per_atom": -0.026, "structure_is_by_analogy": true}], "energy_above_that_mixture_meV_per_atom": 4}, "notes_on_the_results": {"notes": ["Another structure of this formula, one built by analogy with a form of Pd₄PtBi, in space group C2/m, lies 2 meV per atom below the crystal, which counts as a tie, and has nearly the same volume.", "The relaxed crystal is itself among the listed phases, one from Alexandria.", "DFT often gives a metal weak moments that the real one lacks, so this one's may not be real.", "Spin–orbit coupling's change in the states at the Fermi level is so large that it may come from a sharp peak in the density of states, and is then unreliable."]}, "run_times": {"relaxation_and_ground_state": ["The learned potential PET-MAD, first guess at the structure, which DFT may not use (6 atoms): 12 s on 4 vCPUs (AMD EPYC).", "r²SCAN single point, 13 runs: from 7 s (6 atoms, 120 k-points, spin-polarised) to 42 s (12 atoms, 300 k-points, spin-polarised, light settings) on 4 vCPUs, summing to 4.4 min.", "r²SCAN single point, 14 runs: from 13 s (12 atoms, 240 k-points, spin-polarised, light settings) to 52 s (6 atoms, 972 k-points, spin-polarised) on 16 vCPUs (Intel Xeon), summing to 6.2 min.", "r²SCAN single point (12 atoms, 270 k-points, spin-polarised, light settings): 3 s on one H100 GPU.", "r²SCAN relaxation (6 atoms, 400 k-points, spin-polarised, 5 steps): 13 s on 4 vCPUs (AMD EPYC 9R45).", "r²SCAN relaxation (6 atoms, 400 k-points, 5 steps): 15 s on 16 vCPUs (Intel Xeon).", "r²SCAN single point, 5 runs (6 atoms, 480 k-points, spin-polarised, light settings): 17 to 45 s each on 16 vCPUs (Intel Xeon), summing to 2.4 min.", "r²SCAN single point, 3 runs (6 atoms, 480 k-points, spin-polarised, light settings): 35 to 39 s each on 4 vCPUs, summing to 1.9 min.", "r²SCAN single point with band energies (6 atoms, 972 k-points, bands at 375 k-points, spin-polarised): 3 s on one H100 GPU.", "r²SCAN single point with density of states (6 atoms, 288 k-points, 2,304-point k-mesh for the density of states, spin-polarised): 3 s on one H100 GPU.", "r²SCAN+SOC single point with density of states (6 atoms, 288 k-points, 2,304-point k-mesh for the density of states): 3.2 min on 16 vCPUs (Intel Xeon).", "Together these used 3.6 vCPU-hours and 10 s of an H100."]}}